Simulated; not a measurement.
{"formula": "TiIrSb", "space_group": "F-43m", "property": "piezoelectric response", "method": {"name": "r²SCAN, from the Berry phases and stresses of strained cells, the Born charges and the vibrations at Γ, at 0 K", "program": "dft", "known_error": "In our tests of r²SCAN on three crystals like wurtzite, d₃₃ was 2 to 20% from the measured one, and a soft crystal's coefficients, or those whose electrons' and atoms' parts largely cancel, can be much further off."}, "notes": ["The coefficients are the independent ones of one domain, in Voigt's notation, with x along a and y in the plane of a and b. e is for a held strain, and d for a free crystal. Both change sign in the inverted crystal.", "The values leave out spin–orbit coupling.", "The remaining notes are on the crystal's structure and ground state.", "With spin–orbit coupling a gap in r²SCAN is usually too narrow, so it needn't be nearer the real one than the gap without."], "caution": "The crystal's structure or ground state is in some doubt; see the notes after the results.", "values": {"largest_longitudinal_e_C_per_m2": 1.12, "largest_longitudinal_d_pC_per_N": 7.3, "largest_shear_d_pC_per_N": 12.7, "size_of_hydrostatic_d_pC_per_N": 0.0, "largest_longitudinal_g_mV_m_per_N": 32.2, "largest_thickness_coupling_k2_percent": 2.1, "largest_shear_thickness_coupling_k2_percent": 5.4, "largest_clamped_film_e31f_C_per_m2": 1.11, "largest_harvesting_figure_GPa": 5.6, "e_C_per_m2": {"e14": -0.97}, "d_pC_per_N": {"d14": -12.7}, "elastic_constants_GPa": {"C11": 258, "C12": 129, "C44": 76.2}}, "structure": {"cell": {"a": 6.137}, "sites": [["Ti", "4a", 0, 0, 0], ["Ir", "4c", 0.25, 0.25, 0.25], ["Sb", "4b", 0.5, 0.5, 0.5]], "relaxed_in": "r²SCAN", "starting_structure": "a calculated one from the Alexandria database"}, "ground_state": {"method": "r²SCAN", "program": "dft", "energy_above_hull_meV_per_atom": 0, "magnetic_order": "none"}, "notes_on_the_results": {"notes": ["The longitudinal e is largest in size along [111], at −1.12 C/m². Of that, −0.26 comes from the electrons with the atoms held, and −0.86 from the atoms' shifts, to which the vibration at 192 cm⁻¹ (60% Sb and 40% Ir, by kinetic energy) gives −1.28.", "A plate's most nearly longitudinal thickness vibration has a coupling k² of up to 2.1%, with the plate's normal along [111]. Along it, the static permittivity with the cell held is 24.3, and the stiffness against stretching is 274 GPa. A shear thickness vibration's k² is up to 5.4%, with the normal along [110]. Its motion is along (x, y, z) = (0.00, 0.00, 1.00), with an e of 0.97 C/m² in size and a stiffness at zero field of 76.2 GPa. The static permittivity along that normal is 24.3.", "In a film that its substrate holds in the plane, the transverse coefficient e₃₁,f, which is the charge on its faces for a stretch in the plane, is up to 1.11 C/m² in size, with the film's normal along (x, y, z) = (0.49, 0.49, 0.72). With that normal, e₃₁,f is +1.11 C/m² for a stretch along (x, y, z) = (0.71, −0.71, 0.00), against +0.75 for one across that. Of the +1.11, +0.26 comes from the electrons with the atoms held, and +0.85 from the atoms' shifts, to which the vibration at 192 cm⁻¹ (60% Sb and 40% Ir, by kinetic energy) gives +1.28. The harvesting figure e₃₁,f²/ε is up to 5.6 GPa, with the normal along (x, y, z) = (0.49, 0.49, 0.72), where the film's relative permittivity is 24.9.", "In size, the largest longitudinal d is 7.3 pC/N, along [111]. The largest voltage coefficient g of a plate with electrodes on its faces, which is d over the free crystal's permittivity, both along its normal, is 32.2 mV m/N, along [111]. The largest shear coefficient of any cut is 12.7 pC/N in size, with the field along [001], and the shear in the plane normal to the field. The crystal isn't polar, so an equal pressure on all sides gives no polarisation.", "The remaining notes are on the crystal's structure and ground state.", "Without spin–orbit coupling, a narrow gap in r²SCAN of a compound of Sb, Te, Hg or Tl can be too wide as well as too narrow."]}, "run_times": {"this_property": ["r²SCAN DFPT Γ-point phonons, permittivity and Born charges with their ground state (3 atoms, 6×6×6 k-mesh, further k-points of its own for the field's response): 12 s on 4 vCPUs (AMD EPYC).", "r²SCAN single point with Berry-phase polarisation, 3 runs (3 atoms, 8×8×8 k-mesh): 6 to 9 s each on 4 vCPUs (AMD EPYC), summing to 24 s.", "Together these used 2.4 vCPU-minutes."]}}